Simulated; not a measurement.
{"formula": "Ca3ZnGe5O14", "space_group": "P321", "property": "band gap under pressure", "method": {"name": "r²SCAN, from cells of slightly less and more volume with the shape and atoms relaxed, at 0 K", "program": "dft", "known_error": "In our tests of r²SCAN on nine mostly stiff crystals without moments, the gap's dE/d ln V was on average 1.0 eV from the measured one and its dE/dP 7 meV per GPa, though a soft crystal's error per GPa can be many times that."}, "notes": ["The remaining notes are on the crystal's structure and ground state.", "The gap in r²SCAN is typically 20 to 30% too narrow, by our tests."], "values": {"gap_slope_with_pressure_meV_per_GPa": 18.3, "gap_slope_with_log_volume_eV": -1.87, "least_direct_gap_slope_with_log_volume_eV": -1.8, "hydrostatic_bulk_modulus_GPa": 102}, "structure": {"cell": {"a": 8.013, "c": 5.071}, "sites": [["Ca", "3e", 0.4138, 0, 0], ["Zn", "1a", 0, 0, 0], ["Ge", "2d", "1/3", "2/3", 0.5229], ["Ge", "3f", 0.7598, 0, 0.5], ["O", "2d", "1/3", "2/3", 0.1864], ["O", "6g", 0.0845, 0.2318, 0.258], ["O", "6g", 0.1434, 0.6797, 0.6848]], "relaxed_in": "r²SCAN", "starting_structure": "a calculated one from the Alexandria database"}, "ground_state": {"method": "r²SCAN", "program": "dft", "energy_above_hull_meV_per_atom": 25, "band_gap_eV": 3.26, "magnetic_order": "none"}, "notes_on_the_results": {"notes": ["With 2% less and more volume (steps of 0.02 in ln V), and the shape and atoms relaxed, the pressure changes by +2.15 and −1.94 GPa, which is a bulk modulus of 102 GPa. Each 1% of volume changes a by 0.41% and c by 0.17%.", "The r²SCAN gap changes by +39 meV when squeezed and by −36 meV when stretched, so dE/d ln V is −1.87 eV and dE/dP is 18.3 meV per GPa.", "The least direct gap changes by +37 meV when squeezed and by −35 meV when stretched, so its dE/d ln V is −1.80 eV and its dE/dP is 17.6 meV per GPa."]}, "run_times": {"this_property": ["r²SCAN relaxation in a fixed cell, 5 runs (23 atoms, 180 k-points): from 14 s (1 step) to 29 s (5 steps) on 16 vCPUs (AMD EPYC), summing to 1.7 min.", "r²SCAN single point with band energies, 3 runs (23 atoms, 36 k-points, bands at 17 k-points): 20 to 22 s each on 4 vCPUs (AMD EPYC), summing to 63 s.", "Together these used 31 vCPU-minutes."]}}